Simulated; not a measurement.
{"formula": "V2RhPd6", "space_group": "C2/m", "property": "magnetic moments under pressure", "method": {"name": "r²SCAN, from cells of slightly less and more volume with the shape and atoms relaxed, at 0 K", "program": "dft", "known_error": "In our tests of r²SCAN on three strongly magnetic metals, the net moment's fall with pressure was within 12% of the measured one in two of them, but three times too small in YFe₂, and in 29 crystals whose d ln m/d ln V was 1 or more, another meta-GGA found no magnetic order in half, and typically differed by a factor of two in the rest."}, "notes": ["The remaining notes are on the crystal's structure and ground state.", "r²SCAN can give a metal moments that are too large, or that the real one lacks, and can choose the wrong order."], "structure": {"cell": {"a": 11.739, "b": 3.789, "c": 6.15, "beta": 108.39}, "sites": [["V", "4i", 0.4444, 0, 0.68], ["Rh", "2a", 0, 0, 0], ["Pd", "4i", 0.1049, 0, 0.6619], ["Pd", "4i", 0.2176, 0, 0.3359], ["Pd", "4i", 0.3357, 0, 1]], "relaxed_in": "r²SCAN", "starting_structure": "a calculated one from the Alexandria database"}, "values": {"log_moment_slope_with_log_volume": 2.9, "hydrostatic_bulk_modulus_GPa": 185}, "ground_state": {"method": "r²SCAN", "program": "dft", "energy_above_hull_meV_per_atom": 41, "magnetic_order": "antiferromagnetic"}, "notes_on_the_results": {"notes": ["With 2% less and more volume (steps of 0.02 in ln V), and the shape and atoms relaxed, in the same magnetic order, the pressure changes by +3.91 and −3.49 GPa, which is a bulk modulus of 185 GPa. Each 1% of volume changes a by 0.37%, b by 0.29% and c by 0.35%, and the angles too.", "The integral of the spin density's size, which is 0.42 μB per atom, changes by −6.08% when squeezed and by +5.50% when stretched, so d ln m/d ln V is 2.90."]}, "run_times": {"this_property": ["r²SCAN relaxation in a fixed cell, 9 runs (18 atoms, 392 k-points, spin-polarised): from 93 s to 4.8 min (both of those: 3 steps) on 16 vCPUs, summing to 25 min."]}}